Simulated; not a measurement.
{"formula": "Co3Ir2", "space_group": "C2/m", "property": "electric field gradients and quadrupole couplings", "method": {"name": "r²SCAN", "program": "dft", "known_error": "These runs use the DFT code's usual PAW data, as the ground state did."}, "notes": ["The gradients are for atoms at rest. Vzz is the tensor's principal value of largest size. A coupling is the size of eQVzz/h, for the isotope's tabulated quadrupole moment Q (Stone, IAEA, INDC(NDS)-0833, 2021). A site's number counts its element's sites in the structure's order.", "Spin–orbit coupling is left out, which can move the gradients at and beside Ir. In our tests it moved some heavy elements' by next to nothing, and Bi's in Bi₂Se₃ by over half.", "The gradients are those of the magnetic state, whose order, uneven filling of the orbitals or slight distortion can give a site a gradient or an asymmetry that the structure's symmetry forbids. Where it makes a site's atoms differ, the largest is given. An NQR line leaves out the hyperfine field of that order, which would split it.", "The remaining notes are on the crystal's structure and ground state.", "r²SCAN puts the magnetic metals Cr, Fe and Co too low in energy beside many of their compounds, so one that has been made can seem unstable, most of all where that element is among its competing phases.", "r²SCAN can give a metal moments that are too large, or that the real one lacks, and can choose the wrong order."], "caution": "Some of these results are doubtful; see the notes after them.", "values": {"sites": {"Co1": {"Vzz_1e21_V_per_m2": -2.2, "asymmetry": 0.68, "isotope": "59Co", "quadrupole_coupling_size_MHz": 22.4, "highest_NQR_line_MHz": 4.56}, "Co2": {"Vzz_1e21_V_per_m2": -0.34, "asymmetry": 0.38, "isotope": "59Co", "quadrupole_coupling_size_MHz": 3.42, "highest_NQR_line_MHz": 0.722}, "Ir": {"Vzz_1e21_V_per_m2": -3.97, "asymmetry": 0.66, "Vzz_axis": "at 25° to its shortest bond (to Co)", "isotope": "191Ir", "quadrupole_coupling_size_MHz": 78.4, "highest_NQR_line_MHz": 41.9}}}, "structure": {"cell": {"a": 8.218, "b": 3.664, "c": 5.811, "beta": 134.43}, "sites": [["Co", "2a", 0, 0, 0], ["Co", "4i", 0.2032, 0, 0.5991], ["Ir", "4i", 0.4037, 0, 0.2041]], "relaxed_in": "r²SCAN", "starting_structure": "a calculated one from the Alexandria database"}, "ground_state": {"method": "r²SCAN", "program": "dft", "energy_above_hull_meV_per_atom": 68, "magnetic_order": "ferromagnetic"}, "notes_on_the_results": {"notes": ["By Löwdin's projections in the DFT code, Ir's d orbitals hold 8.06 electrons, and dxy + dx²−y² − (dxz + dyz)/2 − dz² is −0.02, with z along the axis of Vzz. These counts move charge from anions to cations, so they compare only between sites with like neighbours, and to about 0.03 electron. A positive imbalance makes Vzz more positive, but uneven p orbitals, which aren't counted, often outweigh it.", "The gradient at Ir is less sure than the known error says.", "At Co1 and Co2, a coarser mesh of k-points may change the gradient by up to a quarter, or by 0.04 × 10²¹ V/m² where it is small."]}, "run_times": {"this_property": ["r²SCAN single point with electric field gradients (5 atoms, 6,600 k-points, spin-polarised): 3.7 min on 16 vCPUs (Intel Xeon).", "r²SCAN single point with electric field gradients on a coarser k-mesh as a check (5 atoms, 3,072 k-points, spin-polarised): 50 s on 16 vCPUs (Intel Xeon).", "r²SCAN single point (5 atoms, 1,568 k-points, spin-polarised): 49 s on 16 vCPUs (AMD EPYC).", "Together these used 86 vCPU-minutes."]}}